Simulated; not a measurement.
{"formula": "Co4Ta2O9", "space_group": "P-3c1", "property": "band gap", "method": {"name": "HSE06, without phonons or spin–orbit coupling, but for the values that name the coupling", "program": "dft", "known_error": "In our tests on 44 magnetic insulators of 3d metals, HSE06 missed the measured gap, mostly an edge of absorption, by 0.7 eV on average, and was usually too wide."}, "notes": ["HSE06's band edges were sought on its k-mesh, at points where the ground state's bands lie at or near their edges, and where its own levels pointed to a narrower gap. So a place that symmetry doesn't fix is usually taken from those bands, and is only rough.", "Excitations within a partly filled d shell can absorb light far below this gap.", "That is with the moments along c, and is only an estimate, since a magnet's band edges may be other states in the two methods.", "Coordinates of k are in the reciprocal axes of the conventional cell.", "The remaining notes are on the crystal's structure and ground state.", "r²SCAN+U can choose the wrong magnetic order, or give one to a crystal that really has none."], "caution": "The crystal's structure or ground state is in some doubt; see the notes after the results.", "values": {"band_gap_eV": 3.91, "gap_type": "direct", "valence_top_at": "near k = (0.47, 0.06, 0)", "conduction_bottom_at": "near k = (0.47, 0.06, 0)", "least_direct_gap_eV": 3.91, "band_gap_with_spin_orbit_eV": 3.9, "sizes_of_the_largest_moments_within_atomic_spheres_μB": {"Co": 2.61}}, "measured": ["Measured: ordered moment 2.04 μB (single crystal, for Co, single-crystal neutron diffraction at 15 K).", "Measured: ordered moment 2.74 μB (single crystal, for Co, single-crystal neutron diffraction at 15 K)."], "structure": {"cell": {"a": 5.184, "c": 14.118}, "sites": [["Co", "4d", "1/3", "2/3", 0.0159], ["Co", "4d", "1/3", "2/3", 0.3069], ["Ta", "4c", 0, 0, 0.1423], ["O", "6f", 0.2862, 0, 0.25], ["O", "12g", 0.0234, 0.3419, 0.9156]], "relaxed_in": "r²SCAN+U (U = 2.3 eV on Co)", "starting_structure": "a calculated one from the Materials Project"}, "ground_state": {"method": "r²SCAN+U", "program": "dft", "energy_above_hull_meV_per_atom": 3, "band_gap_eV": 2.92, "band_gap_with_spin_orbit_eV": 2.91, "magnetic_order": "antiferromagnetic", "kind_of_order_is_decided_in_this_method": false}, "notes_on_the_results": {"notes": ["The gap with spin–orbit coupling is HSE06's, less the 0.01 eV that the coupling takes from the gap in r²SCAN+U on this structure.", "The remaining notes are on the crystal's structure and ground state.", "The magnetic order is undecided, since the lowest states are too close to rank with confidence.", "The gap depends on the order: in r²SCAN+U and on the same k-points, another state, with a net moment of 3.0 μB per formula unit, has a gap that is 0.10 eV narrower."]}, "run_times": {"this_property": ["HSE06 single point with band energies (30 atoms, 36 k-points, bands at 5 k-points, spin-polarised): 4.1 min on 16 vCPUs (Intel Xeon)."]}}